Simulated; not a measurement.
{"formula": "CdIn2Te4", "space_group": "I-4", "property": "electronic permittivity and Born charges", "method": {"name": "HSE06 perturbation theory, with the ions held, on the structure from r²SCAN+rVV10", "program": "dft", "known_error": "In our tests of HSE06 on 19 crystals without moments, the electronic permittivity was typically 2% from the measured one, and at worst 35% too low."}, "notes": ["Those differ slightly, which adds to the error of any difference between the runs, and can by itself fail a check.", "The indices and the reflectance, at normal incidence, hold well below the gap and above the vibrations, and the polarisability is by Clausius and Mossotti's relation. A single permittivity is a mean over directions, and the single index and the reflectance follow from the mean electronic permittivity. The principal indices are listed lowest first, and the birefringence is their spread.", "Tensors have x along a and y in the plane of a and b, and a Born tensor is that of the atom at its site's listed position, with a row for each direction of the field. An element's sites are numbered in the structure's order.", "The structure's stability wasn't tested in HSE06.", "The values leave out spin–orbit coupling.", "The remaining notes are on the crystal's structure and ground state.", "The gap in r²SCAN+rVV10 is typically 20 to 30% too narrow, by our tests.", "With spin–orbit coupling a gap in r²SCAN+rVV10 is usually too narrow, so it needn't be nearer the real one than the gap without."], "caution": "Some of these results are doubtful; see the notes after them.", "values": {"electronic_permittivity": 8.04, "refractive_index": 2.84, "principal_refractive_indices": [2.832, 2.832, 2.842], "birefringence": 0.01, "reflectance_below_the_gap": 0.229, "electronic_polarisability_Å3_per_formula_unit": 41.3, "electronic_permittivity_tensor": [[8.02, 0, 0], [0, 8.02, 0], [0, 0, 8.08]], "born_charges_e": [{"site": "Cd", "mean": 2.24, "tensor": [[2.3, -0.39, 0], [0.39, 2.3, 0], [0, 0, 2.12]]}, {"site": "In1", "mean": 2.75, "tensor": [[2.7, 0.61, 0], [-0.61, 2.7, 0], [0, 0, 2.84]]}, {"site": "In2", "mean": 2.76, "tensor": [[2.65, -0.22, 0], [0.22, 2.65, 0], [0, 0, 2.97]]}, {"site": "Te", "mean": -1.94, "tensor": [[-2.06, -0.44, -0.46], [-0.43, -1.77, 0.44], [-0.43, 0.46, -1.98]]}]}, "structure": {"cell": {"a": 6.292, "c": 12.475}, "sites": [["Cd", "2a", 0, 0, 0], ["In", "2b", 0, 0, 0.5], ["In", "2c", 0, 0.5, 0.25], ["Te", "8g", 0.2236, 0.2721, 0.6376]], "relaxed_in": "r²SCAN+rVV10", "starting_structure": "a measured one from the Crystallography Open Database"}, "ground_state": {"method": "r²SCAN+rVV10", "program": "dft", "energy_above_hull_meV_per_atom": 0, "magnetic_order": "none"}, "notes_on_the_results": {"notes": ["The field's first k-mesh was too coarse, so HSE06's response is from a finer one.", "Where the gap without exact exchange is narrow or closed, as it is here, HSE06's electronic permittivity can be far off."]}, "run_times": {"this_property": ["HSE06 single point (7 atoms, 32 k-points): 22 s on 16 vCPUs (AMD EPYC).", "HSE06 DFPT permittivity and Born charges with their ground state (7 atoms, 32 k-points): 14 min on 16 vCPUs (AMD EPYC).", "r²SCAN DFPT permittivity and Born charges with their ground state (7 atoms, 32 k-points): 2.5 min on 4 vCPUs (AMD EPYC).", "r²SCAN DFPT permittivity and Born charges with their ground state (7 atoms, 5×5×5 k-mesh, 9×9×9 k-mesh for the density and further k-points of its own for the field's response): 2.1 min on 16 vCPUs (Intel Xeon).", "HSE06 DFPT permittivity and Born charges with their ground state (7 atoms, 128 k-points, further k-points of its own for the field's response): 3.6 min on 32 vCPUs (AMD EPYC).", "Together these used 6.4 vCPU-hours."]}}